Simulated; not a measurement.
{"compound": "Gd(C12H24N3)3", "formula": "C36H72GdN9", "g_per_mol": 788.3, "ligands_with_charges_guessed_from_their_bond_lengths": {"C12H24N3": "CC(C)N=C([N-]C(C)C)N1CCCCC1, bound by 2 N in the start"}, "crystal": "This packing is hypothetical. The start is the measured structure of Ce(C12H24N3)3 (at 100 K, Qiao et al., 2018, doi:10.1021/jacs.7b13339; COD 4131936), with its Ce replaced by Gd. A real crystal of the compound, if there is one, may pack or join in another way, which would probably make it less volatile. As it's used here, it's in P-1 and is made of molecules, with 2 C36H72GdN9 in a primitive cell.", "method": "Plane-wave PAW DFT in VASP 6.6.1, at 520 eV, without spin–orbit coupling. rev-vdW-DF2 relaxed the crystal, with its cell and in its starting symmetry unless a mode at Γ proved clearly unstable, and the free molecule. r²SCAN-D4, r²SCAN+rVV10 and, in all but the dearest crystals, PBE0-D4 are single points on those structures. The compound is taken to stay this crystal and to evaporate whole: melting, other crystal forms, the loss of a ligand and decomposition weren't calculated, so a value doesn't show that it can be sublimed. Each molecule is in a cube that keeps it over 9 Å from its images, with a dipole correction. The crystal's k-mesh is 2×2×1 for its energies, in a primitive cell of 9.9×11.8×17.6 Å, and repeats over at least 10.5 Å for its relaxation. PBE0's exact exchange is cut off at 7 Å in both phases. No larger or smaller molecule was tried in the vapour. Its vibrations weren't calculated, so it has no vapour pressure, and the crystal's stability is untested.", "known_errors": ["In a check against measurements, rev-vdW-DF2 met our marks for enthalpies and temperatures, but missed our mark for changes between like compounds. They're mostly halides, carbonyls, cyclopentadienyls and β-diketonates, with no amide or alkoxide. Some vibrations, single points and gases' shapes were redone after its first scores.", "On 69 measured crystals the enthalpy's mean error was 13% in rev-vdW-DF2, 13% in r²SCAN-D4, 19% in r²SCAN+rVV10 and 11% in PBE0-D4, with biases of +8%, +3%, +17% and +3%. Part of that is the measurements', as two of one compound differ by 13% on average, in the 39 that have several. In rev-vdW-DF2 the change between 92 like pairs was off by 14 kJ/mol (81% of its mean size), with the right sign in 40 of the 53 changes of 10 kJ/mol or more.", "On 29, the kelvins at which a measured pressure is reached were off by 8%, 12%, 8% and 12%, in that order of methods, and the pressures by a mean 1.0, 1.6, 1.0 and 1.7 powers of ten. For the 16 metal-organics, hypothetical packings included, log10 of the calculated pressure over the measured one averaged +1.2, +1.9, +0.1 and +2.4, and 9 M(acac)3's entropies of sublimation were 12 to 20% too high, which r²SCAN+rVV10's high enthalpies offset.", "Hypothetical packings were off by 24% in 25 enthalpies and 15% in 6 temperatures, in rev-vdW-DF2. The worst temperature, ZrBr4's, was off by -44%.", "A second DFT program, our DFT code, repeated 44 early crystals' static energies on the same structures. It differed by a mean 1.5% in r²SCAN+rVV10, but was always lower in rev-vdW-DF2: by 4 to 7% for compounds with carbon, and by up to 18% for halides.", "In small crystals, 680 eV (six tested) or finer grids (five) moved the static energies by 0.6% at most. Another 3 Å on the least vacuum and the mesh's least repeat (eleven) moved them by up to 0.3%, or 2% in SbI3. A larger cell for the vibrations moved six crystals' entropies by up to 1.6%, and their lowest optical modes by up to 7%, but in 39 whose first cell had forces of over 0.04 eV/Å it moved the entropy by up to 6%, and in 17 of those a low mode by 10 to 58%. ", "For a random 30 early molecules of over 35 atoms, a longer search of the gas's shapes, from another seed, gained at most 0.6 kJ/mol (0.3% of the static energy). "], "spin": {"net_unpaired_electrons": "0", "about": "No other spin of the crystal's own molecule was calculated. The 4f shell of Gd is held in the core, and isn't counted."}, "sublimation": [{"change": "Gd(C12H24N3)3, crystal → Gd(C12H24N3)3, gas", "static_energy_kJ_per_mol": {"rev-vdW-DF2": 184.7, "r²SCAN-D4": 158.7, "r²SCAN+rVV10": 191.6, "PBE0-D4": 147.1, "range": "44.5 kJ/mol, 26% of their mean size"}, "enthalpy_at_298_K_kJ_per_mol_guessed_as_2RT_less": {"rev-vdW-DF2": 179.8, "r²SCAN-D4": 153.8, "r²SCAN+rVV10": 186.6, "PBE0-D4": 142.1, "range": "44.5 kJ/mol, 27% of their mean size"}}], "parts_of_the_first_static_energy_kJ_per_mol": {"parting_the_rigid_molecules_in_rev-vdW-DF2": 193.9, "their_relaxing_in_the_gas_in_rev-vdW-DF2": -9.1, "the_D4_term_of_r²SCAN-D4": 121.9, "the_D4_term_of_PBE0-D4": 185.6}, "in_rev-vdW-DF2": {"mean_bonds_Å": {"relaxed_crystal": {"Gd–N": 2.413}, "gas": {"Gd–N": 2.409}}, "crystal": {"density_g_per_cm3": 1.284, "short_contacts_between_molecules_Å": {"H···H": 2.22, "C···H": 2.8, "C···C": 3.51}, "space_group": "P-1", "hall_symbol": "-P 1", "cell_Å_and_degrees": [9.947, 11.822, 17.562, 81.934, 85.618, 88.414], "fractional_sites": "Gd 0.3513 0.2596 0.2875; N 0.6107 0.0318 0.1766; N 0.2230 0.5455 0.1343; N 0.2456 0.2467 0.5255; N 0.4003 0.0757 0.2450; N 0.5651 0.2091 0.2263; N 0.2083 0.3451 0.1876; N 0.3369 0.4619 0.2438; N 0.2036 0.2013 0.4006; N 0.4088 0.2711 0.4161; C 0.2352 0.9230 0.2462; C 0.3643 0.9365 0.3623; C 0.6248 0.3736 0.1291; C 0.7820 0.3026 0.2305; C 0.1196 0.1849 0.1358; C 0.2833 0.3146 0.0530; C 0.2858 0.5684 0.3528; C 0.5004 0.6046 0.2682; C 0.0033 0.3263 0.3837; C 0.9969 0.1134 0.3772; C 0.6120 0.1541 0.4401; C 0.6104 0.3660 0.4459; C 0.5568 0.9579 0.1269; C 0.7434 0.9969 0.2027; C 0.0920 0.5613 0.1025; C 0.3308 0.6128 0.0896; C 0.1921 0.1495 0.5784; C 0.2875 0.3410 0.5629; C 0.6538 0.9532 0.0555; C 0.8465 0.9864 0.1347; C 0.0500 0.6877 0.0940; C 0.2953 0.7403 0.0771; C 0.0743 0.1852 0.6319; C 0.1675 0.3844 0.6113; C 0.7930 0.9111 0.0800; C 0.1569 0.7613 0.0444; C 0.1109 0.2872 0.6709; C 0.3689 0.9562 0.2739; C 0.6771 0.2673 0.1793; C 0.1678 0.3077 0.1167; C 0.3518 0.5723 0.2706; C 0.0571 0.2073 0.4149; C 0.5273 0.2574 0.4610; C 0.5260 0.1044 0.2166; C 0.2552 0.4510 0.1878; C 0.2867 0.2383 0.4483; H 0.1524 0.9772 0.2671; H 0.2118 0.8331 0.2682; H 0.2379 0.9342 0.1827; H 0.4640 0.9517 0.3821; H 0.3360 0.8478 0.3849; H 0.2907 0.9954 0.3870; H 0.5576 0.3501 0.0871; H 0.7091 0.4230 0.0972; H 0.5670 0.4292 0.1656; H 0.7371 0.3653 0.2665; H 0.8696 0.3425 0.1955; H 0.8189 0.2292 0.2694; H 0.2027 0.1286 0.1571; H 0.0849 0.1544 0.0843; H 0.0353 0.1783 0.1807; H 0.3228 0.4017 0.0386; H 0.2494 0.2883 0.9998; H 0.3670 0.2569 0.0724; H 0.1771 0.5520 0.3539; H 0.2984 0.6499 0.3752; H 0.3320 0.4990 0.3915; H 0.5561 0.5399 0.3057; H 0.5097 0.6878 0.2889; H 0.5501 0.6109 0.2095; H 0.0455 0.3913 0.4140; H 0.0327 0.3471 0.3214; H 0.8925 0.3314 0.3921; H 0.8861 0.1134 0.3857; H 0.0255 0.1256 0.3146; H 0.0364 0.0291 0.4016; H 0.5541 0.0749 0.4553; H 0.7048 0.1439 0.4712; H 0.6400 0.1648 0.3774; H 0.6446 0.3832 0.3842; H 0.7001 0.3582 0.4796; H 0.5496 0.4402 0.4605; H 0.4566 0.9913 0.1116; H 0.5437 0.8688 0.1567; H 0.7351 0.9124 0.2397; H 0.7753 0.0583 0.2391; H 0.0182 0.5096 0.1416; H 0.0934 0.5321 0.0447; H 0.3489 0.5829 0.0324; H 0.4242 0.5960 0.1191; H 0.2740 0.1109 0.6143; H 0.1626 0.0837 0.5447; H 0.3264 0.4086 0.5179; H 0.3700 0.3143 0.6012; H 0.6135 0.8959 0.0186; H 0.6610 0.0393 0.0217; H 0.9425 0.9512 0.1566; H 0.8672 0.0724 0.1033; H 0.0352 0.7149 0.1519; H 0.9523 0.6979 0.0679; H 0.3748 0.7851 0.0376; H 0.2950 0.7744 0.1325; H 0.0454 0.1118 0.6755; H 0.9857 0.2085 0.5982; H 0.0889 0.4188 0.5727; H 0.1996 0.4554 0.6400; H 0.8649 0.9084 0.0292; H 0.7843 0.8223 0.1098; H 0.1279 0.8528 0.0404; H 0.1624 0.7394 0.9849; H 0.1882 0.2602 0.7124; H 0.0219 0.3169 0.7048; H 0.4490 0.8987 0.2533; H 0.7261 0.2097 0.1405; H 0.0822 0.3600 0.0934; H 0.2986 0.6396 0.2333; H 0.0265 0.1918 0.4772; H 0.4966 0.2403 0.5233"}, "gas": {"Gd(C12H24N3)3": {"search": "The learned potential OrbMol-v2 relaxed 40 shaken starts, with any groups turned, and no other isomer tried. DFT relaxed the shape that it has in the crystal's start, and the potential's lowest. The first ended lower, by 0.5 kJ/mol.", "ligand_atoms_at_bonding_distance": "Gd has 6 N", "dipole_D": 0.15, "structure_Å": "Gd -0.017 -0.053 -0.080; N -2.558 -2.865 -1.987; N -0.477 0.727 4.065; N 3.057 2.051 -2.111; N -0.406 -2.189 -1.126; N -2.130 -0.708 -1.031; N 0.160 -0.711 2.232; N -0.719 1.332 1.758; N 2.296 0.339 -0.615; N 0.725 1.622 -1.646; C 1.168 -4.069 -1.014; C 1.315 -2.370 -2.871; C -3.798 -0.387 0.747; C -3.957 0.878 -1.431; C 1.409 -2.683 2.988; C -1.032 -2.855 2.379; C 0.438 3.481 1.464; C -2.082 3.350 1.465; C 3.437 0.720 1.529; C 4.093 -1.200 0.030; C -0.494 1.138 -3.724; C -0.728 3.369 -2.573; C -2.485 -4.285 -1.682; C -3.338 -2.531 -3.173; C 0.520 0.309 5.038; C -1.748 1.159 4.634; C 4.086 1.360 -2.878; C 2.984 3.487 -2.335; C -3.896 -4.855 -1.512; C -4.756 -3.104 -3.105; C 0.790 1.444 6.030; C -1.562 2.270 5.672; C 5.471 1.974 -2.660; C 4.338 4.132 -2.027; C -4.724 -4.600 -2.775; C -0.512 1.871 6.714; C 5.436 3.490 -2.880; C 0.373 -3.133 -1.927; C -3.542 -0.437 -0.766; C 0.059 -1.960 2.985; C -0.790 2.764 2.041; C 3.580 0.241 0.077; C 0.220 2.209 -2.886; C -1.696 -1.927 -1.396; C -0.354 0.440 2.695; C 2.027 1.339 -1.473; H 1.858 -3.484 -0.385; H 1.765 -4.785 -1.601; H 0.502 -4.637 -0.346; H 0.734 -1.768 -3.586; H 1.950 -3.067 -3.443; H 1.964 -1.689 -2.296; H -3.592 -1.369 1.201; H -4.846 -0.119 0.964; H -3.137 0.357 1.223; H -3.366 1.714 -1.022; H -5.022 1.094 -1.251; H -3.787 0.846 -2.519; H 1.712 -2.916 1.954; H 1.351 -3.629 3.548; H 2.196 -2.058 3.437; H -2.015 -2.365 2.453; H -1.087 -3.822 2.906; H -0.821 -3.045 1.313; H 1.357 3.118 1.950; H 0.372 4.571 1.621; H 0.521 3.285 0.382; H -2.104 3.218 0.371; H -2.158 4.428 1.680; H -2.969 2.847 1.882; H 3.153 1.784 1.554; H 2.652 0.142 2.046; H 4.385 0.602 2.081; H 5.067 -1.290 0.538; H 3.382 -1.874 0.535; H 4.209 -1.550 -1.008; H 0.217 0.354 -4.029; H -0.933 1.577 -4.635; H -1.297 0.664 -3.137; H -1.583 3.007 -1.979; H -1.122 3.821 -3.497; H -0.221 4.154 -1.990; H -1.889 -4.412 -0.767; H -1.978 -4.853 -2.495; H -2.828 -2.950 -4.072; H -3.348 -1.438 -3.291; H 1.434 0.024 4.496; H 0.181 -0.581 5.615; H -2.238 0.289 5.130; H -2.410 1.476 3.815; H 3.835 1.424 -3.963; H 4.069 0.295 -2.608; H 2.189 3.897 -1.694; H 2.720 3.724 -3.391; H -3.830 -5.936 -1.302; H -4.378 -4.375 -0.641; H -5.268 -2.926 -4.066; H -5.329 -2.570 -2.326; H 1.231 2.300 5.487; H 1.530 1.107 6.776; H -2.530 2.484 6.155; H -1.239 3.196 5.163; H 6.194 1.497 -3.343; H 5.807 1.763 -1.630; H 4.567 3.998 -0.954; H 4.277 5.216 -2.221; H -5.748 -4.991 -2.659; H -4.268 -5.150 -3.620; H -0.332 2.700 7.416; H -0.896 1.023 7.313; H 5.228 3.699 -3.947; H 6.418 3.936 -2.656; H -0.291 -3.745 -2.563; H -4.170 -1.248 -1.174; H -0.234 -1.761 4.031; H -0.783 2.937 3.131; H 4.325 0.894 -0.408; H 1.053 2.595 -3.501"}}}, "run_times": ["r²SCAN single point on a molecule, to choose its spin, in VASP (118 atoms): 149 s on 32 vCPUs (Intel Xeon).", "rev-vdW-DF2 relaxation of a crystal and its cell in VASP (236 atoms): 2,067 s on 32 vCPUs (AMD EPYC).", "single points on a crystal, up to r²SCAN+rVV10, in VASP (236 atoms): 908 s on 32 vCPUs (AMD EPYC).", "single points on a crystal, up to PBE0, in VASP (236 atoms): 5,056 s on 32 vCPUs (Intel Xeon).", "rev-vdW-DF2 single point on a molecule in its crystal's shape, in VASP (118 atoms): 365 s on 32 vCPUs (AMD EPYC).", "a search of a molecule's shapes, with the learned potential OrbMol-v2 (118 atoms): 622 s on 8 vCPUs (Intel Xeon).", "rev-vdW-DF2 relaxation of a molecule in VASP, 2 runs (118 atoms): 4,167 to 4,614 s each on 32 vCPUs (AMD EPYC).", "single points on a molecule, up to r²SCAN+rVV10, in VASP (118 atoms): 1,972 s on 32 vCPUs (AMD EPYC).", "single points on a molecule, up to PBE0, in VASP (118 atoms): 3,575 s on 32 vCPUs (Intel Xeon)."]}